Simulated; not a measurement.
{"formula": "Ag(O2)2F", "space_group": "C2/m", "property": "orbital make-up of the electronic states", "method": {"name": "r²SCAN+rVV10, with Löwdin's projections of the states", "program": "our DFT code", "known_error": "In our tests on 61 crystals, our DFT code and VASP agreed within 0.05 eV on a centre and 1 point on a share nine times in ten, but another choice of orbitals often changes a share by 10 to 60% of itself, and typically moves a centre by 0.1 eV, or by 0.3 for an early metal's d and 0.7 for a metal's p."}, "notes": ["Our DFT code projects the states on free atoms' orbitals, made orthogonal by Löwdin's method, and our own script averages over energy, so counts and shares are approximate.", "A shell's centre is the mean energy of the middle 80% of its filled states, over all its element's atoms, and its marks are the means around their 10% and 90% points. Its count includes its share of the bonds, so a formally empty shell has one too.", "What a shell has below the lowest energy that is counted, as in the 2s bands of N, O and F, is left out, so its count can be short.", "Energies are from the valence-band top, and states are counted down to −12 eV. A shell may have gaps between its marks, so its centre is a mean and needn't be a level. Weight in a distant band can pull a mark far out, and the centre too.", "The shares of the highest filled and the lowest empty state are means over any states that are degenerate with them. Those within 0.3 eV can differ, since a flatter band nearby can outweigh that state.", "The rest of the states lies in shells that aren't named, such as most elements' outer s, or in no orbital, as between the atoms. Most metals' empty p shells aren't projected on, so their neighbours' counts and shares take in part of that weight.", "The remaining notes are on the crystal's structure and ground state.", "Where the moments lie on non-metals, the gap in r²SCAN+rVV10 can be far narrower than a hybrid functional's.", "r²SCAN+rVV10 can choose the wrong magnetic order, or give one to a crystal that really has none."], "structure": {"cell": {"a": 4.911, "b": 8.453, "c": 4.125, "beta": 104.34}, "sites": [["Ag", "2a", 0, 0, 0], ["O", "8j", 0.027, 0.3312, 0.6513], ["F", "2c", 0, 0, 0.5]], "relaxed_in": "r²SCAN+rVV10", "starting_structure": "a calculated one from the Alexandria database"}, "values": {"filled_shells": {"Ag 4d": {"electrons_per_atom": 9.7, "centre_eV": -2.0, "lower_mark_eV": -3.8, "upper_mark_eV": -0.9}, "O 2p": {"electrons_per_atom": 3.8, "centre_eV": -6.07, "lower_mark_eV": -8.6, "upper_mark_eV": -1.5}, "F 2p": {"electrons_per_atom": 5.7, "centre_eV": -3.47, "lower_mark_eV": -5.8, "upper_mark_eV": -1.1}}, "shares_within_0.3_eV_of_the_valence_band_top_percent": {"Ag 4d": 44, "O 2p": 29, "F 2p": 14, "the rest": 14}, "shares_within_0.3_eV_of_the_conduction_band_bottom_percent": {"O 2p": 94, "Ag 4d": 2, "F 2p": 1, "the rest": 3}, "shares_of_the_highest_filled_state_percent": {"Ag 4d": 42, "O 2p": 32, "F 2p": 14, "the rest": 12}, "shares_of_the_lowest_empty_state_percent": {"O 2p": 95, "Ag 4d": 1, "the rest": 5}}, "ground_state": {"method": "r²SCAN+rVV10", "program": "our DFT code", "energy_above_hull_meV_per_atom": 67, "magnetic_order": "antiferromagnetic"}, "notes_on_the_results": {"notes": ["The remaining notes are on the crystal's structure and ground state.", "The crystal's relaxation began in space group P-1 with 6 atoms in the primitive cell, and ended within 0.03 Å of the higher symmetry of space group C2/m."]}, "run_times": {"this_property": ["Our DFT code, r²SCAN+rVV10 single point with density of states (6 atoms, 252 k-points, 14×14×14 k-mesh for the density of states, spin-polarised): 55 s on 16 vCPUs (AMD EPYC)."]}}